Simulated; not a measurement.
{"formula": "Zn3Al2Se6", "space_group": "R3", "property": "second-order optical susceptibility", "method": {"name": "r²SCAN perturbation theory to third order, for the electrons at low frequency with the ions held", "program": "The DFT code, with our own scripts for the figures over directions", "known_error": "In our tests on 17 crystals with gaps over 1.5 eV in r²SCAN, a main entry was typically 15% from the one measured with infrared light and at worst 3 times it, in NaNO₂, and small entries were far rougher."}, "notes": ["The response has local fields but no excitons, and keeps r²SCAN's own gap, which is about 2.4 eV on its k-mesh, though a mesh can miss the band edges.", "d is half of χ⁽²⁾, in Voigt's notation with x along a and z along c. Symmetry, and Kleinman's at low frequency, gives the entries that aren't listed, and all change sign in the inverted crystal.", "A powder's d is Kurtz and Perry's root mean square over orientations, which ignores phase matching. The largest d is a size, without its sign.", "Miller's ratio is the powder's d over the cube of the mean linear susceptibility.", "The remaining notes are on the crystal's structure and ground state.", "The gap in r²SCAN is typically 20 to 30% too narrow, by our tests."], "structure": {"cell": {"a": 6.871, "c": 19.322}, "sites": [["Zn", "9b", 0.0058, 0.3153, 0], ["Al", "3a", 0, 0, 0.1646], ["Al", "3a", 0, 0, 0.501], ["Se", "3a", 0, 0, 0.29], ["Se", "3a", 0, 0, 0.6267], ["Se", "3a", 0, 0, 0.9476], ["Se", "9b", 0.0031, 0.3348, 0.1273]], "relaxed_in": "r²SCAN", "starting_structure": "a calculated one, made by putting other elements into a structure from the Materials Project or the Crystallography Open Database and relaxing it with the learned potential PET-OMat"}, "values": {"powder_d_pm_per_V": 7.98, "largest_d_with_pump_and_harmonic_polarised_alike_pm_per_V": 14.4, "light_polarised_for_that_d": "along c", "d_pm_per_V": {"d33": 14.4, "d31": -7.07, "d11": -2.65, "d22": -0.11}, "refractive_indices_for_light_polarised": {"across c": 2.397, "along c": 2.426}, "miller_ratio_pm_per_V": 0.073}, "ground_state": {"method": "r²SCAN", "program": "dft", "energy_above_hull_meV_per_atom": 21, "magnetic_order": "none"}, "run_times": {"this_property": ["r²SCAN DFPT Raman tensors and χ⁽²⁾ with their ground state (11 atoms, 4×4×4 k-mesh, 6×6×6 k-mesh for the density and further k-points of its own for the field's response): 8.9 min on 16 vCPUs (AMD EPYC)."]}}